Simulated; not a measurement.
{"formula": "Sc2IrGa6", "space_group": "Cmmm", "property": "optical response and colour of a metal", "method": {"name": "r²SCAN", "program": "dft", "known_error": "In our tests on 21 metals, its reflectance near 633 nm missed the measured one by 4 percentage points in the median, but by 19 to 28 in copper, TiN and AuAl₂, and in an earlier test by 38 in VN."}, "notes": ["The spectrum is that of independent particles, without local fields or spin–orbit coupling. The free electrons' damping isn't calculated, but taken as 0.1 eV. The transitions between bands are smeared by 0.1 eV, and their lifetimes, which would smooth peaks and dips, are left out.", "A reflectance is a flat surface's at normal incidence, and the colour is that of its mirror reflection in daylight. They and ε are means over polarisations. The film is free-standing and has that mean ε, and the sunlight is AM1.5G. The sphere is far smaller than the wavelength, and a value for a range is a mean over photon energy.", "The lowest plasmon is taken as the first energy at which ε₁ rises through zero with an ε₂ under 2, or under 5 if that zero is sharp. The strongest peak of energy loss can lie far higher. Over 8 eV ε₁ often grazes zero, so the plasmon can be many eV wide, and another zero could have counted. Its energy hasn't been tested against measurement."], "structure": {"cell": {"a": 6.476, "b": 11.527, "c": 4.097}, "sites": [["Sc", "4i", 0, 0.2849, 0], ["Ir", "2c", 0.5, 0, 0.5], ["Ga", "4g", 0.2504, 0, 0], ["Ga", "8q", 0.199, 0.1447, 0.5]], "relaxed_in": "r²SCAN", "starting_structure": "a calculated one from the Alexandria database"}, "values": {"unscreened_plasma_energy_of_free_electrons_eV": 3.92, "least_unscreened_plasma_energy_over_polarisations_eV": 3.26, "polarisation_of_plasmon_and_onset": "along c", "lowest_plasmon_eV": 15.17, "interband_onset_eV": null, "reflectance_percent": {"450 nm": 48, "550 nm": 52, "633 nm": 54, "650 nm": 55}, "permittivity_at_633_nm": {"ε1": 0.35, "ε2": 19}, "interband_ε2": {"0.5 eV": 48, "0.75 eV": 41, "1 eV": 36, "1.25 eV": 30, "1.5 eV": 26, "2 eV": 19, "3 eV": 16, "5 eV": 12}, "colour_CIELAB": {"L*": 77, "a*": 1, "b*": 4, "C*": 4}, "sunlight_absorbed_by_an_opaque_piece_percent": 43, "daylight_through_a_10_nm_film_percent": 25, "width_of_hyperbolic_range_eV": 0.0, "absorption_of_a_small_sphere_in_water_um2_per_um3": {"400 to 700 nm": 14, "700 to 1350 nm": 4.6}, "mean_interband_ε2_from_800_to_2500_nm": 35}, "ground_state": {"method": "r²SCAN", "program": "dft", "energy_above_hull_meV_per_atom": 75, "magnetic_order": "none"}, "notes_on_the_results": {"notes": ["The free electrons' plasma energy is 3.92 eV (3.3 along a, 3.7 along b and 4.7 along c). The plasmon is given for light polarised along c, where the crystal conducts best. That polarisation's ε₁ first rises through zero at 2.81 eV, but with an ε₂ of 10 that is too damped to count as a plasmon. The lowest zero that is sharp, or has little loss, is the plasmon at 15.17 eV.", "For light polarised along c, the ε₂ of the transitions between bands is already over 1 at 0.3 eV, the lowest energy that is looked at, so no onset is given. A clear window, in which it stays under 1 just above the plasmon, is looked for only where the plasmon lies under 5 eV.", "At 633 nm, by axis, ε is 5.1 + 21i along a, 3.2 + 21i along b and −7.2 + 17i along c. Depending on the polarisation, it reflects 51% along a, 52% along b and 61% along c, a contrast of 10 points.", "The absorption of a small sphere of it in water has no strong, clear peak between 0.5 and 5 eV, but rises to 45 μm² per μm³ by 5 eV. The sphere's plasmon needs ε₁ near −3.5 and a small ε₂.", "From 0.59 eV to 2.81 eV, ε₁ is negative for one polarisation and positive for another, and that is the widest of several such stretches. But to count as hyperbolic it has to be larger in size than ε₂ in both, and no such range is 0.05 eV wide. Within that stretch it comes nearest at 0.88 eV, where ε is 14 + 35i along a, 12 + 36i along b and −29 + 50i along c."]}, "run_times": {"this_property": ["r²SCAN single point with independent-particle optics (9 atoms, 420 k-points, 210-point k-mesh for the optics, 121 bands, k·p interpolation between the k-points): 1.7 min on 4 vCPUs (Intel Xeon)."]}}